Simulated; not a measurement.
{"formula": "C11H19NO", "space_group": "P2_1", "property": "band gap", "method": {"name": "HSE06, without phonons or spin–orbit coupling, but for the values that name the coupling", "program": "dft", "known_error": "In our tests on crystals of molecules or rare-gas atoms, HSE06's gap was 2 to 4.6 eV narrower than our G₀W₀'s and 3.8 narrower than one measured band gap, though 0.3 above one edge of absorption."}, "notes": ["HSE06's band edges were sought on its k-mesh, at points where the ground state's bands lie at or near their edges, and where its own levels pointed to a narrower gap. So a place that symmetry doesn't fix is usually taken from those bands, and is only rough.", "Coordinates of k are in the reciprocal axes of the conventional cell."], "structure": {"cell": {"a": 7.522, "b": 5.453, "c": 11.987, "beta": 97.52}, "sites": [["C", "2a", -0.0086, 0.0057, 0.1619], ["C", "2a", 0.1778, 0.0608, 0.216], ["C", "2a", 0.1838, 0.9613, 0.6821], ["C", "2a", 0.1946, 0.6099, 0.5535], ["C", "2a", 0.2343, 1, 0.3229], ["C", "2a", 0.2473, 0.4578, 0.1282], ["C", "2a", 0.2797, 0.7528, 0.6338], ["C", "2a", 0.3007, 0.186, 0.1429], ["C", "2a", 0.42, 0.0404, 0.3822], ["C", "2a", 0.4757, 0.7258, 0.6787], ["C", "2a", 0.4967, 0.1594, 0.1956], ["H", "2a", -0.0097, 0.8599, 0.0991], ["H", "2a", 0.0692, 0.666, 0.8829], ["H", "2a", 0.0931, 0.4495, 0.7753], ["H", "2a", 0.039, 0.9493, 0.6584], ["H", "2a", 0.0532, 0.6373, 0.5248], ["H", "2a", 0.1038, 0.4674, 0.0985], ["H", "2a", 0.1412, 0.908, 0.3711], ["H", "2a", 0.2095, 0.9693, 0.7739], ["H", "2a", 0.2294, 0.1371, 0.6515], ["H", "2a", 0.2611, 0.4653, 0.5128], ["H", "2a", 0.2685, 0.5521, 0.2092], ["H", "2a", 0.2952, 0.9042, 0.0378], ["H", "2a", 0.3164, 0.5027, 0.9724], ["H", "2a", 0.4147, 0.0958, 0.4696], ["H", "2a", 0.4187, 0.7698, 0.8521], ["H", "2a", 0.4763, 0.5838, 0.0676], ["H", "2a", 0.4629, 0.4675, 0.8128], ["H", "2a", 0.4631, 0.4073, 0.3298], ["H", "2a", 0.4916, 0.8639, 0.3881], ["O", "2a", 0.2774, 0.086, 0.0317], ["N", "2a", 0.3406, 0.5906, 0.0475]], "relaxed_in": "r²SCAN+rVV10", "starting_structure": "a measured one from the Crystallography Open Database"}, "values": {"band_gap_eV": 5.49, "gap_type": "indirect", "valence_top_at": "near k = (0.5, 0.3, 0)", "conduction_bottom_at": "near k = (0.46, 0.43, −0.39)", "least_direct_gap_eV": 5.53, "least_direct_gap_at": "near k = (0.5, 0.37, 0)", "band_gap_with_spin_orbit_eV": 5.49}, "ground_state": {"method": "r²SCAN+rVV10", "program": "dft", "energy_above_hull_meV_per_atom": 124, "band_gap_eV": 4.48, "magnetic_order": "none"}, "notes_on_the_results": {"notes": ["At their nearest, the two edges' k-points lie 0.26 Å⁻¹ apart.", "Spin–orbit coupling doesn't change the gap in r²SCAN on this structure, and so is taken not to change HSE06's.", "The remaining notes are on the crystal's structure and ground state.", "Its volume ends 7% smaller than in the measured structure from which it began. The calculation leaves out thermal and zero-point expansion."]}, "run_times": {"this_property": ["HSE06 single point with band energies (64 atoms, 12 k-points, bands at 9 k-points): 42 s on 16 vCPUs (AMD EPYC).", "r²SCAN single point, 2 runs (64 atoms): 9 s (18 k-points) and 20 s (80 k-points) on 16 vCPUs (AMD EPYC).", "r²SCAN single point with band energies, 2 runs (64 atoms, 18 k-points): 23 s (bands at 47 k-points) and 24 s (bands at 74 k-points) on 16 vCPUs (AMD EPYC).", "r²SCAN+SOC single point with band energies (64 atoms, 18 k-points, with a search for the band edges over many further k-points): 76 s on 16 vCPUs (AMD EPYC).", "Together these used 52 vCPU-minutes.", "Of these, the runs added for a study of the band edges with spin–orbit coupling (methods run: r²SCAN, r²SCAN+SOC) used 41 vCPU-minutes.", "A calculation may also rest on runs that weren't added for it."]}}